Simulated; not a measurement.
{"subject": "Segregation of Ti in place of Ni to the coincidence interface of NiAl(110) with Ta-terminated WC-type TaN(0001)", "series": ["Guests in place of Ni at the coincidence interface of NiAl(110) with Ta-terminated WC-type TaN(0001), in which the guest changes", "Ti in place of Ni at the interfaces of NiAl (CsCl type), in which the other material or the faces that meet changes"], "method": "Plane-wave PAW r²SCAN, at a cutoff of 510 eV, with no spin–orbit coupling, zero-point energy or entropy. The periodic cell has 296 sites and one guest for every 1.51 nm² of the interface, 11.8 Å from its images. Its size is fixed, and its second interface, whose atoms are held, is 12.5 Å away across the NiAl. The learned potential PET-MAD proposed forms at the interface from 104 starts. r²SCAN relaxed 7 of those forms, mostly the likeliest to be lowest. The perfect crystal, in a cell of 128 sites, was searched likewise. Throughout, the perfect crystal included, the guest replaces one Ni atom. It may prefer another sort of site, which isn't compared here. A guest beside a vacancy wasn't tried, and a large one may lie lower there. Nor was it tried on the sites of the TaN or inside that, where it may lie lower. Relaxations ran to 0.015 eV/Å, looser than the program's default, on 3 k-points with a Gaussian smearing of 0.25 eV. Each energy is a single point on 17 k-points, at a smearing of 0.15 eV, with a search for lower electronic states, extrapolated to no smearing. In those the program solves a few k-points and interpolates to the rest, which isn't its default, and the search's trials take a coarser mesh. The other cells' meshes are about as dense. The other methods are such single points on r²SCAN's lowest structures, scaled to their own volume of NiAl: PBEsol (480 eV, lengths × 0.9993) and RPBE (480 eV, lengths × 1.0186). Neighbours are an element's atoms up to 1.25 times as far as its nearest. A Bader charge is left out where the program warned that the basins are ill-defined. A segregation energy is a form's energy less that of the guest's lowest form in the perfect crystal, so a negative one means that the interface binds it. Whether the guest would dissolve or precipitate isn't tested.", "known_errors": "In our tests on 6 cases at interfaces, twice the area moved the lowest segregation energy by 0.04 eV on average (8% of the mean size, and at most 0.11 eV), and the change in the work of separation by 0.07 eV on average (8% of the mean size, and at most 0.18 eV). Harder searches on other potentials found a form over 0.05 eV lower, in the bulk or at the interface, in none of 20 random cases, and on the faces in 4 of 20. None of those tests had a compound wire or SiO2. ", "lab_check": "Too few measurements could be compared to pass or fail our segregation energies at interfaces. Against the only one, a loosely measured enthalpy at Al's interface with Al₂O₃, r²SCAN bound the guest too weakly, by 57% of the measured size.", "clean_interface": {"method": "r²SCAN", "surface_cells_of_wire_and_partner": [13, 20], "angle_between_their_shortest_lattice_vectors_deg": 16.1, "wire_strain_percent": 0, "partner_principal_strains_percent": [1.5, -0.6], "wire_thickness_A": 12.5, "partner_thickness_A": 11.0, "wire_atoms_in_a_full_layer": 26, "wire_atoms_added_at_the_interface": 0, "wires_outer_layers": [{"atoms": 26, "spacing_from_the_partners_first_layer_A": 2.31}], "pairs_across_the_interface": {"Al-N": {"shortest_A": 3.79}, "Al-Ta": {"shortest_A": 2.63, "within_3.49_A": {"pairs_per_nm2": 24.5, "mean_A": 2.92}}, "Ni-N": {"shortest_A": 3.62}, "Ni-Ta": {"shortest_A": 2.47, "within_3.53_A": {"pairs_per_nm2": 26.5, "mean_A": 2.9}}}, "work_of_separation_J_m2": 4.13, "work_of_parting_one_layer_within_the_wire_J_m2": 3.11, "found_by": "learned potentials' searches over translations and the number of the wire's formula units, with the lowest forms relaxed in r²SCAN. The orientation and termination were chosen, and the interface was kept sharp."}, "in_the_perfect_crystal": [{"form": "in place of Ni", "r²SCAN": {"site_without_the_guest": {"neighbours": "8 Al at a mean 2.48 Å and 6 Ni at a mean 2.86 Å", "Voronoi_volume_A3": 11.7}, "guest_to_neighbours_A": {"Al": [2.6, 2.6, 2.6, 2.6, 2.6, 2.6, 2.6, 2.61], "Ni": [2.83, 2.83, 2.83, 2.83, 2.84, 2.84]}, "guest_Voronoi_volume_A3": 12.9, "largest_move_of_the_host_A": 0.12, "guest_Bader_charge_e": 0.86, "guest_Hirshfeld_moment_muB": 0.9}, "PBEsol": {"guest_Hirshfeld_moment_muB": 0.0}, "RPBE": {"guest_Hirshfeld_moment_muB": 0.1}}], "at_the_interface": [{"form": "in place of Ni, 1.1 Å from the plane", "such_places_per_nm2": 0.66, "r²SCAN": {"site_without_the_guest": {"neighbours": "6 Al at a mean 2.51 Å, 3 Ni at a mean 2.78 Å and 3 Ta at a mean 2.85 Å", "Voronoi_volume_A3": 12.9}, "guest_to_neighbours_A": {"Ni": [2.55, 2.82, 2.96, 3.18], "Al": [2.63, 2.64, 2.67, 2.69, 2.72, 2.77], "Ta": [2.74, 2.77, 2.83]}, "guest_Voronoi_volume_A3": 14.3, "largest_move_of_the_host_A": 0.31, "guest_Hirshfeld_moment_muB": 0.0, "segregation_energy_eV": -1.11}, "PBEsol": {"guest_Hirshfeld_moment_muB": 0.0}, "RPBE": {"guest_Hirshfeld_moment_muB": 0.0}}, {"form": "in place of Ni, 1.0 Å from the plane", "such_places_per_nm2": 0.66, "r²SCAN": {"site_without_the_guest": {"neighbours": "6 Al at a mean 2.58 Å, 3 Ni at a mean 2.66 Å and 3 Ta at a mean 2.84 Å", "Voronoi_volume_A3": 13.0}, "guest_off_that_site_A": 0.31, "guest_to_neighbours_A": {"Ni": [2.47, 2.66, 2.99, 3.03], "Al": [2.62, 2.63, 2.66, 2.73, 2.79, 2.8], "Ta": [2.64, 2.81, 3.29]}, "guest_Voronoi_volume_A3": 14.4, "largest_move_of_the_host_A": 0.42, "guest_Hirshfeld_moment_muB": 0.42, "segregation_energy_eV": -1.07}}, {"form": "in place of Ni, 1.1 Å from the plane (the roomiest site)", "such_places_per_nm2": 0.66, "r²SCAN": {"site_without_the_guest": {"neighbours": "6 Al at a mean 2.55 Å, 3 Ta at a mean 2.85 Å and 4 Ni at a mean 2.88 Å", "Voronoi_volume_A3": 13.4}, "guest_to_neighbours_A": {"Al": [2.58, 2.64, 2.68, 2.7, 2.72, 2.8], "Ni": [2.7, 2.8, 2.91, 3.12], "Ta": [2.72, 2.74, 3.1]}, "guest_Voronoi_volume_A3": 14.7, "largest_move_of_the_host_A": 0.36, "guest_Hirshfeld_moment_muB": 0.0, "segregation_energy_eV": -0.99}}, {"form": "in place of Ni, 1.1 Å from the plane", "such_places_per_nm2": 0.66, "r²SCAN": {"site_without_the_guest": {"neighbours": "6 Al at a mean 2.55 Å, 3 Ni at a mean 2.63 Å and 3 Ta at a mean 2.88 Å", "Voronoi_volume_A3": 12.8}, "guest_off_that_site_A": 0.35, "guest_to_neighbours_A": {"Ni": [2.44, 2.62, 3.0, 3.01], "Al": [2.59, 2.64, 2.68, 2.7, 2.81, 2.82], "Ta": [2.66, 2.83, 3.31]}, "guest_Voronoi_volume_A3": 14.3, "largest_move_of_the_host_A": 0.52, "guest_Hirshfeld_moment_muB": 0.39, "segregation_energy_eV": -0.98}}, {"form": "in place of Ni, 1.0 Å from the plane", "such_places_per_nm2": 0.66, "r²SCAN": {"site_without_the_guest": {"neighbours": "6 Al at a mean 2.54 Å, 4 Ni at a mean 2.89 Å and 3 Ta at a mean 2.78 Å", "Voronoi_volume_A3": 13.1}, "guest_to_neighbours_A": {"Ni": [2.55, 2.8, 2.95, 3.18], "Al": [2.65, 2.65, 2.67, 2.68, 2.72, 2.75], "Ta": [2.76, 2.79, 2.85]}, "guest_Voronoi_volume_A3": 14.4, "largest_move_of_the_host_A": 0.28, "guest_Hirshfeld_moment_muB": 0.33, "segregation_energy_eV": -0.97}}, {"form": "in place of Ni, 1.1 Å from the plane", "such_places_per_nm2": 0.66, "r²SCAN": {"site_without_the_guest": {"neighbours": "6 Al at a mean 2.55 Å, 2 Ta at a mean 2.67 Å and 4 Ni at a mean 2.88 Å", "Voronoi_volume_A3": 13.3}, "guest_to_neighbours_A": {"Al": [2.58, 2.62, 2.69, 2.7, 2.73, 2.76], "Ta": [2.7, 2.71, 3.13], "Ni": [2.74, 2.77, 2.97, 3.11]}, "guest_Voronoi_volume_A3": 14.6, "largest_move_of_the_host_A": 0.37, "guest_Bader_charge_e": 0.94, "guest_Hirshfeld_moment_muB": 0.0, "segregation_energy_eV": -0.89}}, {"form": "in place of Ni, 3.3 Å from the plane (the tightest site)", "such_places_per_nm2": 0.66, "r²SCAN": {"site_without_the_guest": {"neighbours": "8 Al at a mean 2.48 Å and 6 Ni at a mean 2.86 Å", "Voronoi_volume_A3": 11.6}, "guest_to_neighbours_A": {"Al": [2.57, 2.59, 2.6, 2.6, 2.61, 2.62, 2.64, 2.69], "Ni": [2.64, 2.66, 2.73, 2.83, 2.99, 3.06]}, "guest_Voronoi_volume_A3": 12.9, "largest_move_of_the_host_A": 0.39, "guest_Hirshfeld_moment_muB": 0.56, "segregation_energy_eV": 0.2}}], "lowest_form": {"segregation_energy_eV": {"r²SCAN": -1.11, "PBEsol": -1.06, "RPBE": -1.05}, "agreement": "The methods agree on the sign. In r²SCAN, PBEsol and RPBE the interface binds the guest. They span 0.06 eV, or 5% of the largest."}, "cohesion": {"method": "The cell is parted between its two materials by 13 Å of vacuum, with a dipole correction, and relaxed. The change in the work of separation is the guest's energy on the faces less that in its lowest form at the interface (Rice and Wang's measure), so a positive one strengthens it and a negative one embrittles it. This is ideal brittle parting, with no plasticity, and it matters only as far as the guest gathers there. r²SCAN relaxed 3 of the potential's forms on the faces. The two materials stay joined at the cell's second interface.", "lab_check": "This sort missed its lab check, of the sign of a guest's effect on adhesion. With the guest in the lowest form that counted on either face, r²SCAN (in some cases r²SCAN+rVV10) had the right sign in 12 of 13 cases where it lowers a measured adhesion, and in 6 of 11 where it raises one (3 of 11 before we found values on oxides' faces unsound, and stopped counting them). With the guest kept on the wire's face those were 9 of 13 and 9 of 11. Most of the measurements are loose, and a bare face can be far more reactive than a real one.", "doubts": ["Some of these results are doubtful; see the notes after them."], "with_the_guest_on_the_face_of_the_wire": {"form": "in place of Ni, 0.3 Å beyond the outermost plane of the face of NiAl", "r²SCAN": {"site_without_the_guest": {"neighbours": "6 Al at a mean 2.45 Å and 4 Ni at a mean 2.83 Å"}, "guest_off_that_site_A": 0.5, "guest_to_neighbours_A": {"Al": [2.66, 2.66, 2.67, 2.68, 2.77, 2.78], "Ni": [2.86, 2.88, 3.1, 3.11]}, "largest_move_of_the_host_A": 0.19, "guest_Bader_charge_e": 0.87, "guest_Hirshfeld_moment_muB": 1.16, "change_in_work_function_eV": -0.12, "segregation_energy_eV": -0.99}, "PBEsol": {"guest_Hirshfeld_moment_muB": 0.23}, "RPBE": {"guest_Hirshfeld_moment_muB": 0.76}, "change_in_work_of_separation_eV_per_guest": {"r²SCAN": 0.12, "PBEsol": 0.24, "RPBE": 0.3}, "at_this_coverage": {"r²SCAN": {"J_m2": 0.01, "percent_of_the_clean_work": 0.3}}, "agreement": "The methods agree on the sign. In r²SCAN, PBEsol and RPBE it raises the work of this parting, which isn't the easiest. They span 0.18 eV, or 60% of the largest."}, "with_the_guest_on_the_face_of_the_other_material": {"form": "2.1 Å beyond the outermost plane of the face of TaN, with one Ni site left empty on the other face", "r²SCAN": {"site_without_the_guest": {"neighbours": "6 Al at a mean 2.45 Å and 4 Ni at a mean 2.83 Å"}, "guest_to_neighbours_A": {"Ta": [2.71, 2.72, 2.73]}, "largest_move_of_the_host_A": 0.12, "guest_Bader_charge_e": 0.52, "guest_Hirshfeld_moment_muB": 1.69, "change_in_work_function_eV": -0.69, "segregation_energy_eV": -1.26}, "PBEsol": {"guest_Hirshfeld_moment_muB": 1.55}, "RPBE": {"guest_Hirshfeld_moment_muB": 1.61}, "change_in_work_of_separation_eV_per_guest": {"r²SCAN": -0.15, "PBEsol": 0.38, "RPBE": 0.25}, "at_this_coverage": {"r²SCAN": {"J_m2": -0.02, "percent_of_the_clean_work": -0.4}}, "agreement": "The methods disagree on the sign. In r²SCAN it lowers the work of separation of the interface. In PBEsol and RPBE it raises the work of separation of the interface. They span 0.53 eV, or 139% of the largest."}, "notes_on_the_results": {"doubts": ["In r²SCAN, on the faces, the cell without the guest is magnetic, which may be an artefact.", "The clean NiAl parts more easily within itself, so this isn't where the joint would break, and its own atoms may also gain by staying on the other face."]}}, "structure": {"about": "The lowest form at the interface, relaxed in r²SCAN, in Å, from the guest outwards. The interface is normal to z.", "cell": [[-8.591, 8.099, 0.0], [-5.727, -12.149, 0.0], [-0.058, 0.435, 23.472]], "atoms": "Ti 0.00 0.00 0.00; Ni 2.55 0.00 -0.17; Al -1.85 1.86 -0.18; Al -1.43 -2.20 -0.30; Al 1.39 2.27 -0.13; Al 1.31 -0.18 -2.34; Al 1.43 -2.30 -0.27; Ta 1.22 1.05 2.22; Al -1.62 -0.19 -2.23; Ta -1.71 0.24 2.17; Ni -0.17 1.88 -2.09; Ta 0.42 -1.80 2.15; Ni -2.94 -0.29 -0.12; Ni -0.07 -2.19 -2.30; Ta -0.94 3.06 2.13; N -0.47 1.45 3.62; Ni 2.62 1.86 -2.35; N 1.67 -0.58 3.61; Ni -0.36 4.03 -0.13; N -1.21 -1.38 3.60; Ta 3.36 -0.95 2.12; Ta -2.48 -2.58 2.14; Ni -0.07 -4.15 -0.40; Ni 2.71 -2.26 -2.33; Ni -3.15 1.77 -2.22; Ni -0.18 -0.22 -4.27; Ni -3.06 -2.25 -2.22; Al 4.11 1.82 -0.55; Al 1.28 3.91 -2.20; Al 4.01 -2.39 -0.19; Al 4.07 -0.22 -2.29; Al -1.70 3.84 -2.17; Al 1.21 1.84 -4.27; Ta 1.87 3.88 2.15; Al -1.64 1.82 -4.20; N 2.40 2.29 3.60; Ni -3.19 3.75 -0.07; Al -4.69 1.49 -0.21; Ta -3.78 2.32 2.16; Ta 4.07 1.88 2.08; N -3.34 0.66 3.61; Al -4.46 -2.21 -0.18; Ta 2.62 -3.74 2.10; N 0.95 -3.41 3.58; Al 1.30 -4.27 -2.34; Ta -4.54 -0.55 2.14; Al -1.59 -4.21 -2.28; Al 1.29 -2.22 -4.35; Al -4.54 -0.29 -2.19; Ni 3.14 3.96 -0.03; Ni -2.93 -4.13 -0.11; Ni 5.06 -0.26 -0.02; Al -1.62 -2.22 -4.26; Ta -0.26 -4.66 2.05; Ni 2.71 -0.16 -4.34; Ni -3.08 -0.22 -4.21; Ta 1.20 1.05 5.04; Ni 2.64 -4.57 -0.24; Ta -1.67 0.24 5.04; Ta 0.48 -1.79 5.02; N 0.23 4.29 3.61; N -2.61 3.50 3.61; Ni -0.23 3.84 -4.16; N 4.56 0.24 3.57; N 3.83 -2.58 3.60; N -1.93 -4.22 3.57; N -4.07 -2.17 3.62; Al 1.38 5.71 -0.16; Ta -0.95 3.08 5.03; Ni -0.16 -4.22 -4.32; Ta 3.35 -0.97 5.01; Al 4.18 3.88 -2.26; Ta -2.39 -2.59 5.02; Ni -6.19 -0.39 -0.04; Ni -0.22 5.86 -2.13; Al 4.13 1.84 -4.32; Al -1.80 6.01 -0.16; Al -1.55 -6.09 -0.22; Ta -0.25 5.91 2.15; Ni 5.60 1.78 -2.35; Ni 2.69 3.85 -4.25; Al 4.07 -4.33 -2.24; Al 4.11 -2.22 -4.32; Ta -3.09 5.14 2.16; Al 1.28 -0.21 -6.30; Al -1.63 -0.20 -6.24; Al 1.04 -6.38 -0.32; Al -4.50 1.80 -4.29; Ni -3.09 3.83 -4.25; Ni -0.20 1.79 -6.25; Al -4.45 -4.29 -2.17; Al -4.52 -2.24 -4.22; Ta -3.13 -5.43 2.14; Ta -5.27 -3.39 2.16; Ta 1.91 3.89 5.03; N -0.48 1.46 6.48; Ni 2.70 -4.26 -4.35; Ni -0.18 -6.24 -2.35; Ni -0.20 -2.22 -6.31; N 1.67 -0.57 6.46; Ta 4.07 1.87 5.00; Ta -3.81 2.28 5.03; N -1.19 -1.38 6.47; Ni -3.06 -4.24 -4.24; Ni -5.96 -2.34 -2.17; Ta -4.53 -0.56 5.03; Ta -0.24 -4.62 4.99; Ta 2.63 -3.80 5.01; Ni 2.77 5.89 -2.22; N 3.10 5.10 3.59; Ni -3.16 5.82 -2.21; Ni 5.53 -0.19 -4.29; N 5.26 3.09 3.59; Ni 2.66 1.86 -6.32; N -6.18 -0.15 3.61; N 0.25 -6.24 3.58; N 3.13 -5.40 3.59; Ni -3.04 1.83 -6.28; Ni 2.61 -6.35 -2.30; Ta 1.98 -6.63 2.14; N 2.40 2.27 6.46; Ni 2.72 -2.23 -6.38; Ni -5.94 -0.20 -4.24; Ni -3.08 -2.21 -6.24; N -3.33 0.65 6.48; Al 1.24 5.87 -4.19; N 0.96 -3.40 6.45; Al -1.65 5.86 -4.20; Al 1.20 3.85 -6.21; Al -1.62 3.85 -6.22; N -1.89 6.32 3.63; Al 4.13 -0.18 -6.36; Ni 0.01 7.69 -0.11; Al -4.52 -0.18 -6.24; Al 1.25 -6.27 -4.34; Al -1.63 -4.25 -6.27; Al 1.25 -4.24 -6.37; Al -1.61 -6.26 -4.30; Ta -0.23 5.91 5.04; N 0.24 4.29 6.48; N -2.62 3.48 6.48; Ta -3.09 5.11 5.03; Ta -0.93 -7.47 2.14; N 4.54 0.25 6.45; N 3.82 -2.59 6.46; N -1.90 -4.21 6.46; N -4.05 -2.19 6.47; Ta -3.10 -5.43 5.02; Ta -5.25 -3.40 5.04; N 0.96 7.13 3.61; Ta 1.20 1.06 7.89; Ta 0.48 -1.78 7.90; Ta -1.67 0.24 7.94; Ni -0.14 -0.24 -8.22; Al -1.68 7.82 -2.19; Al 6.99 1.81 -4.31; Al 4.10 3.85 -6.30; Ta 1.92 -6.63 5.01; Ta -2.30 7.94 2.14; Ta -0.95 3.08 7.92; Ni -0.21 5.89 -6.21; Ni -0.11 -8.58 -0.05; Al 1.21 1.78 -8.33; Ta 3.34 -0.97 7.89; Al -1.56 1.87 -8.28; Ni 5.55 1.85 -6.38; Ta -2.38 -2.59 7.91; Al 4.14 -4.24 -6.35; Al 1.22 -8.37 -2.22; Al -1.68 -2.24 -8.29; Al 1.21 -2.28 -8.36; Ni -3.12 -0.15 -8.18; Al -4.50 -4.24 -6.22; N 3.11 5.11 6.47; Ni 2.65 -0.27 -8.41; N 5.25 3.08 6.46; Ni -0.21 7.86 -4.20; Ni -0.19 -6.28 -6.33; Ni -5.91 -2.22 -6.31; N -6.20 -0.16 6.47; Ni 2.65 5.87 -6.24; N 0.24 -6.23 6.45; N 3.11 -5.42 6.46; Ta 1.92 3.90 7.91; Ta -0.95 -7.45 5.01; Ta 4.06 1.87 7.89; Ta -3.82 2.26 7.92; Ni -0.20 3.90 -8.20; Ta -4.53 -0.57 7.91; Ni -3.02 5.90 -6.30; Ta -0.23 -4.61 7.89; Ta 2.63 -3.81 7.90; N -1.90 6.31 6.48; Ni 2.68 -6.23 -6.38; Ni -0.16 -8.30 -4.30; Ni -0.28 -4.27 -8.34; Ni 2.56 3.83 -8.24; N 1.68 -0.55 9.30; N -0.47 1.46 9.34; Al 4.06 1.80 -8.38; N -1.17 -1.39 9.35; Al 4.19 -2.21 -8.38; Al -4.42 1.92 -8.35; Ni -2.93 3.91 -8.32; Al -4.46 -2.16 -8.30; N 0.96 7.12 6.48; Al -1.65 9.54 -0.15; Ta -2.38 7.94 5.03; Ni -3.05 -4.26 -8.22; Ta 1.22 -9.43 2.20; Ni 2.69 -4.23 -8.41; N 2.41 2.28 9.30; Ta -0.23 5.91 7.93; Ta -3.10 5.10 7.92; N -1.18 9.17 3.63; N 0.97 -3.40 9.30; N -3.35 0.64 9.36; Ni 5.60 -0.14 -8.38; Ta -3.10 -5.43 7.92; Ta -5.25 -3.41 7.92; Al -1.66 -0.15 -9.99; Al 1.21 5.90 -8.23; Ni -5.86 -0.10 -8.38; Al -1.62 7.93 -6.28; N 0.25 4.28 9.34; N -2.64 3.46 9.35; Al -1.58 5.97 -8.30; N 4.52 0.26 9.30; N 3.82 -2.59 9.33; N -4.06 -2.21 9.33; N -1.90 -4.21 9.33; Al 1.21 -0.57 -10.39; Ta 1.91 -6.64 7.90; Al 1.25 -8.28 -6.35; Al 1.21 -6.25 -8.39; Al -1.66 -6.32 -8.32; Ni -0.08 1.55 -10.49; Ta 1.20 -9.47 5.04; Ni -0.69 -2.24 -10.54; Ta 1.22 1.11 10.73; Ta -0.95 -7.44 7.90; Ni 2.47 1.68 -10.49; Ta 0.55 -1.78 10.79; Ta -1.66 0.24 10.85; Al 1.03 3.82 -10.26; Ni -2.58 1.99 -10.52; Ni 2.89 -2.40 -10.42; Ni -3.17 -1.98 -10.43; Al 7.01 1.92 -8.38; N 3.13 5.12 9.34; N 5.27 3.08 9.33; Al 4.16 -0.16 -10.38; Al 1.08 -4.07 -10.39; N -6.21 -0.18 9.33; N 0.25 -6.22 9.32; Al -1.53 4.09 -10.34; N 3.09 -5.43 9.32; Ta -0.95 3.05 10.80; Al -4.42 0.20 -10.37; N -1.19 9.15 6.48; Ta 3.32 -0.96 10.77; Ta -2.36 -2.58 10.79; Al -1.70 -4.41 -10.35; N -1.92 6.30 9.35; Ta -2.39 7.93 7.91; Ni -0.13 7.99 -8.26; Al 3.85 3.69 -10.31; Ta 1.98 3.90 10.78; Ta 4.05 1.88 10.77; Ta -4.54 -0.64 10.75; Ta -3.90 2.24 10.81; Ta -0.23 -4.59 10.77; Ta 2.60 -3.80 10.78; Ni -0.24 -8.29 -8.37; N 0.95 7.11 9.36; Al -4.32 3.74 -10.37; Al -4.30 -4.16 -10.23; Ni 2.56 5.67 -10.24; Ni 5.45 1.93 -10.50; Ni -0.13 6.20 -10.27; Ni -5.67 -1.99 -10.40; Ni -0.27 -6.39 -10.47; Ta -0.25 5.85 10.85; Ni 2.53 -6.05 -10.44; Ta -3.13 5.08 10.79; Ta 1.20 -9.48 7.91; Ni -2.89 6.06 -10.45; Ta -3.09 -5.38 10.85; Ta -5.33 -3.41 10.79; Ta 1.91 -6.65 10.78; N -1.21 9.13 9.32; Ta -0.88 -7.44 10.78; Al -1.42 8.23 -10.34; Al 1.22 -8.30 -10.37; Ta -2.48 7.92 10.77; Ta 1.20 -9.53 10.80"}, "run_times": ["relaxations with the learned potential PET-MAD, which propose the guest's sites, 3 runs (128 to 296 atoms): 52 to 1,265 s each on 16 vCPUs (AMD EPYC, Intel Xeon).", "r²SCAN relaxation, 3 runs (128 atoms): 128 to 785 s each on 8 vCPUs (AMD EPYC, Intel Xeon).", "r²SCAN single point, with a search for lower electronic states, in the DFT code, 3 runs (128 to 296 atoms): 36 to 715 s each on one H200.", "r²SCAN single point, with a search for lower electronic states, in the DFT code, 2 runs (128 atoms): 584 to 643 s each on 16 vCPUs (AMD EPYC, Intel Xeon).", "PBEsol stresses of the perfect crystal, for its lattice, in the DFT code (2 atoms): 5 s on 16 vCPUs (AMD EPYC).", "PBEsol single point, with a search for lower electronic states, in the DFT code (128 atoms): 771 s on 16 vCPUs (Intel Xeon).", "PBEsol single point, with a search for lower electronic states, in the DFT code, 3 runs (128 to 296 atoms): 19 to 63 s each on one H200.", "RPBE stresses of the perfect crystal, for its lattice, in the DFT code (2 atoms): 7 s on 16 vCPUs (AMD EPYC).", "RPBE single point, with a search for lower electronic states, in the DFT code (128 atoms): 375 s on 16 vCPUs (AMD EPYC).", "RPBE single point, with a search for lower electronic states, in the DFT code, 4 runs (128 to 296 atoms): 23 to 131 s each on one H100.", "r²SCAN relaxation, 10 runs (296 atoms): 659 to 1,475 s each on 16 vCPUs (AMD EPYC, Intel Xeon).", "r²SCAN single point, with a search for lower electronic states, in the DFT code, 11 runs (296 atoms): 104 to 898 s each on one H100.", "PBEsol single point, with a search for lower electronic states, in the DFT code (296 atoms): 1,112 s on 32 vCPUs (Intel Xeon).", "RPBE single point, with a search for lower electronic states, in the DFT code, 2 runs (296 atoms): 45 to 95 s each on one H200.", "r²SCAN relaxation (296 atoms): 26 s on one H200.", "r²SCAN relaxation, 6 runs (296 atoms): 24 to 71 s each on one H100.", "PBEsol single point, with a search for lower electronic states, in the DFT code, 2 runs (296 atoms): 67 to 86 s each on one H100."]}